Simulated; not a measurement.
{"formula": "CsKMg2As2", "space_group": "P4mm", "property": "relaxed structure and formation energy", "method": {"name": "r²SCAN+rVV10", "program": "dft"}, "notes": ["A learned potential took the relaxation's first steps, and DFT finished it. No distortion of lower symmetry was looked for, except any that an order of spins or orbitals brings, so the crystal may be unstable against one.", "The hull is built from a list of measured and predicted phases of these elements, in the same method. Most of those were relaxed by a learned potential and then loosely by DFT, which in a few left the potential's cell as it was.", "A label such as As1 counts that element's sites, in the structure's order.", "The formation energy is relative to bcc Cs, bcc K, hcp Mg and grey As.", "Our list of phases has no other structure of this formula, so none was compared.", "The gap in r²SCAN+rVV10 is typically 20 to 30% too narrow, by our tests."], "structure": {"cell": {"a": 4.569, "c": 8.274}, "sites": [["Cs", "1a", 0, 0, 0], ["K", "1b", 0.5, 0.5, 0.2941], ["Mg", "2c", 0.5, 0, 0.6277], ["As", "1a", 0, 0, 0.4487], ["As", "1b", 0.5, 0.5, 0.8019]], "relaxed_in": "r²SCAN+rVV10", "before_relaxation": {"source": "a calculated one from the Open Quantum Materials Database", "space_group": "P4mm", "cell": {"a": 4.609, "c": 8.541}, "sites": [["Cs", "1a", 0, 0, 0], ["K", "1b", 0.5, 0.5, 0.3131], ["Mg", "2c", 0.5, 0, 0.634], ["As", "1a", 0, 0, 0.455], ["As", "1b", 0.5, 0.5, 0.8052]]}}, "values": {"formation_energy_eV_per_atom": -0.84, "energy_above_hull_meV_per_atom": 16, "cohesive_energy_eV_per_atom": 2.75, "band_gap_eV": 1.59, "gap_is_direct": false, "least_direct_gap_eV": 1.68, "density_g_per_cm3": 3.56, "volume_Å3_per_atom": 28.78, "magnetic_order": "none", "dimensions_of_bonding": 3, "is_polar": true, "nearest_neighbours_Å": {"Mg–As": 2.7, "K–As": 3.47, "Cs–As": 3.62}, "neighbours": {"Cs": "5 As (4 at 3.62 and 1 at 3.71 Å) [distorted CsAs₅ square pyramid]", "K": "5 As (4 at 3.47 and 1 at 4.07 Å), 4 Mg at 3.58 Å and 4 Cs at 4.04 Å [1 more As at 4.20 Å]", "Mg": "4 As (2 at 2.70 and 2 at 2.72 Å) [MgAs₄ tetrahedron, angles 107 to 116°]", "As1": "4 Mg at 2.72 Å, 4 K at 3.47 Å and 1 Cs at 3.71 Å", "As2": "4 Mg at 2.70 Å, 4 Cs at 3.62 Å and 1 K at 4.07 Å [AsMg₄Cs₄ square antiprism]"}, "shortest_distances_of_other_pairs_Å": {"Mg–Mg": 3.23, "Cs–Mg": 3.83}, "lowest_mixture_of_other_formulas": [{"formula": "CsMgAs", "space_group": "P4/nmm", "share_of_atoms": 0.5, "formation_energy_eV_per_atom": -0.858, "structure_is_by_analogy": true}, {"formula": "KMgAs", "space_group": "P4/nmm", "share_of_atoms": 0.5, "formation_energy_eV_per_atom": -0.853, "structure_is_from": "the Materials Project"}], "energy_above_that_mixture_meV_per_atom": 16}, "notes_on_the_results": {"notes": ["Through its 4 As, Mg shares edges with 4 Mg, and corners with 4 Mg (Mg–As–Mg 114 to 116°). That count leaves out Cs and K.", "No moments survive from a start with parallel spins.", "The band gap is indirect, from Z to Γ. The least direct gap lies at Γ."], "on_the_method": {"known_error": "On compounds with a large volume per atom in our tests, it missed measured formation enthalpies by 0.06 eV per atom and volumes by 1.7% on average. Its competing phases and elements may have used any of our builds. Put on one zero, their energies agreed within 0.13 meV per atom in nine of ten, but about one magnetic run in fifty ended in another state."}}, "run_times": {"relaxation_and_ground_state": ["The learned potential PET-MAD, first guess at the structure, which DFT may not use (6 atoms): 12 s on 4 vCPUs (AMD EPYC).", "r²SCAN+rVV10 single point, 2 runs (6 atoms): 13 s (216 k-points) and 17 s (75 k-points, spin-polarised) on 4 vCPUs (Intel Xeon).", "r²SCAN+rVV10 relaxation (6 atoms, 75 k-points, 5 steps): 12 s on 4 vCPUs (Intel Xeon).", "r²SCAN+rVV10 single point with band energies, 2 runs (6 atoms, 75 k-points): 16 s (bands at 59 k-points) and 17 s (bands at 19 k-points) on 4 vCPUs (Intel Xeon).", "Together these used 5.8 vCPU-minutes."]}}